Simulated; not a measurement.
{"formula": "NiPt2Sn8", "space_group": "P-1", "property": "Mössbauer parameters", "of": {"nucleus": "119Sn"}, "method": {"name": "r²SCAN", "program": "dft", "known_error": "In our tests its isomer shifts missed 27 measured ones by 0.12 mm/s on average, and its splittings were typically a quarter off, and too large for tin(II)."}, "notes": ["The parameters are for atoms at rest. Velocities are for the γ ray of 23.87 keV. The splitting has the sign of eQVzz, for the excited level's tabulated quadrupole moment Q of −132 mb (Stone, IAEA, INDC(NDS)-0833, 2021). A site's number counts its element's sites in the structure's order.", "The isomer shift is against CaSnO₃ or SnO₂, from the density at the nucleus by a straight line that is fitted to the measured shifts of 27 sites. How well it ranks similar crystals hasn't been tested.", "Spin–orbit coupling is left out, which can move the gradients at and beside Pt and Sn. In our tests it moved some heavy elements' by next to nothing, and Bi's in Bi₂Se₃ by over half.", "Where the asymmetry is near 1, the signs and Vzz's axis say little.", "The remaining notes are on the crystal's structure and ground state.", "r²SCAN puts grey tin, the reference for Sn, about 0.1 eV per atom too far below white tin, the metal (against the real difference in Mehl et al., arXiv:2010.07168). So a metal's formation energy can be about 0.1 eV too high for each Sn atom, as our fit to measured intermetallics also finds, with a wide scatter. That changes its energy above the hull only where elemental Sn is a competing phase."], "caution": "The crystal's structure or ground state is in some doubt; see the notes after the results.", "structure": {"cell": {"a": 5.598, "b": 6.817, "c": 7.036, "alpha": 105.95, "beta": 91.57, "gamma": 98.07}, "sites": [["Ni", "1a", 0, 0, 0], ["Pt", "2i", 0.3314, 0.4331, 0.6273], ["Sn", "2i", 0.1732, 0.6791, 0.4054], ["Sn", "2i", 0.1802, 0.6691, 0.9602], ["Sn", "2i", 0.2776, 0.0838, 0.7423], ["Sn", "2i", 0.3391, 0.1889, 0.2527]], "relaxed_in": "r²SCAN", "starting_structure": "a calculated one from the Alexandria database"}, "values": {"sites": {"Sn1": {"isomer_shift_mm_per_s": 2.42, "quadrupole_splitting_mm_per_s": -0.51, "Vzz_1e21_V_per_m2": 5.71, "asymmetry": 0.74, "Vzz_axis": "towards a neighbouring Sn"}, "Sn2": {"isomer_shift_mm_per_s": 2.33, "quadrupole_splitting_mm_per_s": 1.65, "Vzz_1e21_V_per_m2": 17.4, "asymmetry": 0.97}, "Sn3": {"isomer_shift_mm_per_s": 2.3, "quadrupole_splitting_mm_per_s": -1.63, "Vzz_1e21_V_per_m2": 18.3, "asymmetry": 0.67, "Vzz_axis": "at 85° to its shortest bond (to Ni)"}, "Sn4": {"isomer_shift_mm_per_s": 2.31, "quadrupole_splitting_mm_per_s": 1.53, "Vzz_1e21_V_per_m2": -16.6, "asymmetry": 0.84, "Vzz_axis": "at 15° to its shortest bond (to Ni)"}}, "mean_isomer_shift_mm_per_s": 2.34}, "ground_state": {"method": "r²SCAN", "program": "dft", "energy_above_hull_meV_per_atom": 109, "magnetic_order": "none"}, "notes_on_the_results": {"notes": ["At Sn2 the asymmetry is so near 1 that the quadrupole splitting and Vzz have no sign.", "By Löwdin's projections, Sn2's valence shell holds 1.56 s and 2.50 p electrons, of which the p orbital along the axis of Vzz holds 0.73 electrons, and the two across it 0.88 each on average; Sn3's valence shell holds 1.57 s and 2.52 p electrons, of which the p orbital along the axis of Vzz holds 0.73 electrons, and the two across it 0.89 each on average; Sn4's valence shell holds 1.57 s and 2.47 p electrons, of which the p orbital along the axis of Vzz holds 0.93 electrons, and the two across it 0.77 each on average. These counts move charge from anions to cations, so they compare only between sites with like neighbours, and to about 0.03 electron. In our tests an imbalance of under 0.2 electron followed the gradient poorly. In a few test crystals an s electron was worth about +3.6 mm/s of shift, and a p electron −0.4.", "The remaining notes are on the crystal's structure and ground state.", "Started from a learned potential's guess instead, DFT relaxes the crystal into another form, with space group P-1 and 23.31 Å³ per atom, which is 4 meV per atom lower."]}, "run_times": {"this_property": ["r²SCAN single point with electric field gradients, 2 runs (11 atoms): 27 s (360 k-points) and 42 s (756 k-points) on 16 vCPUs (AMD EPYC).", "r²SCAN single point (11 atoms, 360 k-points): 41 s on 16 vCPUs (Intel Xeon).", "Together these used 29 vCPU-minutes."]}}